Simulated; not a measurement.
{"material": "Fm-3m LaMg₃(100) on Pm-3m YPd₃(100)", "family": "joints between two conductors", "design": {"substrate": "YPd3", "film": "LaMg3", "fit": 1}, "method": "One abrupt interface between two stoichiometric slabs in vacuum, at 0 K, with the film strained to the substrate. Indices are on the axes of each space group's standard setting. Each crystal was relaxed beforehand in r²SCAN+rVV10 in VASP. The learned potential PET-MAD ranked its faces and endings, and with D3 chose the arrangement, and but for magnetic metals and some other magnets set the film's thinning and inner displacements and each slab's far face, which DFT holds as they are. r²SCAN+rVV10 in our DFT code (PAW, 480 eV, dipole correction) relaxed up to 6 Å on each side of the interface, and the same atoms of each slab alone, for up to three pairs of endings. The values are those of the pair with the highest work of separation less the cost of its two cuts, which is the potential's less what the bare slabs gain in DFT.", "check_against_measurements": {"summary": "The works were compared with published values for 30 pairs. The 6 pairs of solid elements, whose values rest on estimated surface energies, were 0.27 J/m² off (root mean square), but the 24 of a metal on a carbide, nitride or boride, mostly measured as liquid drops and then raised by 28% (the median by which the solid metals' calculated surface energies exceed their liquids' measured surface tensions), were 1.3 J/m² too high on average, and their differences hardly beat predicting none (1.15 against 1.26 J/m²). The work functions of 41 faces, nearly all of elements, were 0.31 eV off, and 0.11 eV too low on average. Works between other compounds, and the distance, are unchecked. About a fifth of the library was added after this comparison: most of its magnets, ordered alloys and semimetals, every crystal of over 24 atoms, and those with Pr, Nd or a noble gas.", "properties": {"work of separation": {"bar": "missed, with an error in a change of 1.18 J/m², against a bar of 0.45 and 1.44 for predicting no change", "least_change_taken_as_resolved": "1.45 J/m²"}, "contact potential": {"bar": "missed, with an error in a change of 0.41 eV, against a bar of 0.30 and 0.82 for predicting no change", "least_change_taken_as_resolved": "0.45 eV"}}}, "warnings": ["Nothing tests how far the two crystals would react in time, or whether this interface could be grown. Other faces, endings or oxygen contents can give very different values."], "caution": "Some of these results are doubtful; see the notes after them.", "substrate": {"formula": "YPd3", "space_group": "Pm-3m", "lattice_lengths_A": [4.083, 4.083, 4.083], "face": "(100)", "cells_in_the_ending": 1, "outer_planes_before_relaxing": "Pd₂, YPd at 2.0 Å", "on_the_relaxed_bare_face": "each element's outermost atom lies at a depth of 0.0 Å for Pd and 2.0 Å for Y", "bare_work_function_eV": 4.75}, "film": {"formula": "LaMg3", "space_group": "Fm-3m", "lattice_lengths_A": [7.47, 7.47, 7.47], "face": "(100)", "cells_in_the_ending": 1, "outer_planes_before_relaxing": "LaMg, Mg₂ at 1.9 Å", "on_the_relaxed_bare_face": "each element's outermost atom lies at a depth of 0.0 Å for La and 0.2 Å for Mg", "note": "The lattice lengths are the unstrained crystal's, and the bare levels the strained film's.", "bare_work_function_eV": 3.21}, "fit": "5 cells of LaMg₃(100) on 8 of YPd₃(100), with [031] along [011], in 133.4 Å² and 176 atoms; the film is strained by −2.2% and −2.2% in the plane and +2.5% along its normal", "values": {"work_of_separation_J_per_m2": 3.29, "shortest_distance_across_A": 2.49, "contact_potential_eV": -1.54}, "standard_errors": {}, "definitions": {"work_of_separation_J_per_m2": "The energy to part the interface into two relaxed slabs, with the film still strained.", "shortest_distance_across_A": "The shortest distance between an atom of the substrate and one of the film.", "contact_potential_eV": "The film's work function less the substrate's, on the bare faces that join."}, "search": ["the learned potential PET-MAD, with D3's dispersion, relaxed 32 placings of 4 pairs of endings, and has a work of separation of 3.51 J/m² for this one", "YPd₃ ends, before relaxing and in one cell of its face, in Pd₂, YPd at 2.0 Å", "LaMg₃ ends, before relaxing and in one cell of its face, in LaMg, Mg₂ at 1.9 Å"], "other_endings": ["in the same DFT with LaMg₃ ending in Mg₂, LaMg at 1.9 Å, which ranks 0.16 J/m² behind: contact potential −1.42 eV and work of separation 3.13 J/m², with a bare work function of 3.32 eV for LaMg₃ and Mg–Pd nearest across (its joined cell's furthest atom, of Mg, moved 2.81 Å; less sure, for a rearranged joined cell, the start of a reaction or of mixing and a slab that may have changed form)"], "bonding": "shortest distance across 2.49 Å (Mg–Pd, the film's atom first); contacts within 1.17 times their covalent radii and 0.7 Å of both atoms' shortest: Mg–Pd 15.7 per nm² at 2.49–3.07 Å, La–Pd 18.7 per nm² at 2.61–3.35 Å", "structure": {"cell_A": [[8.166, 8.166, 0.0], [-8.166, 8.166, 0.0], [0.0, 0.0, 40.32]], "symbols": "Y Pd Pd Pd Y Pd Pd Pd Y Pd Pd Pd Y Pd Pd Pd Y Pd Pd Pd Y Pd Pd Pd Y Pd Pd Pd Y Pd Pd Pd Y Pd Pd Pd Y Pd Pd Pd Y Pd Pd Pd Y Pd Pd Pd Y Pd Pd Pd Y Pd Pd Pd Y Pd Pd Pd Y Pd Pd Pd Y Pd Pd Pd Y Pd Pd Pd Y Pd Pd Pd Y Pd Pd Pd Y Pd Pd Pd Y Pd Pd Pd Y Pd Pd Pd Y Pd Pd Pd Mg Mg La Mg Mg Mg La Mg Mg Mg La Mg Mg Mg La Mg Mg Mg La Mg Mg Mg La Mg Mg Mg La Mg Mg Mg La Mg Mg Mg La Mg Mg Mg La Mg Mg Mg La Mg Mg Mg La Mg Mg Mg La Mg Mg Mg La Mg Mg Mg La Mg Mg Mg La Mg Mg Mg La Mg Mg Mg La Mg Mg Mg La Mg Mg Mg La Mg", "substrate_atoms": 96, "positions_from_the_learned_potential_A": [[-4.08, 4.09, 7.29], [-2.04, 6.12, 7.53], [-4.08, 6.13, 9.38], [-2.04, 4.08, 9.38], [4.08, 12.25, 11.45], [-2.04, 6.13, 11.44], [-4.1, 6.12, 13.4], [-2.01, 4.11, 13.45], [-4.12, 4.16, 15.37], [-2.08, 6.15, 15.43], [1.94, 14.34, 19.56], [-2.03, 4.2, 17.47], [-4.08, 8.17, 7.29], [-2.04, 10.21, 7.53], [-4.08, 10.21, 9.38], [-2.04, 8.17, 9.38], [-4.09, 8.17, 11.45], [-2.04, 10.21, 11.44], [-4.05, 10.23, 13.44], [-2.0, 8.17, 13.47], [-4.11, 8.1, 15.35], [-2.1, 10.2, 15.51], [-4.37, 10.0, 17.45], [-2.17, 8.36, 17.54], [0.0, 0.0, 7.29], [2.04, 2.04, 7.53], [-0.0, 2.04, 9.38], [-6.13, 8.17, 9.38], [8.16, 8.17, 11.45], [2.04, 2.04, 11.44], [-0.01, 2.06, 13.45], [-6.16, 8.15, 13.44], [-0.04, 0.11, 15.55], [-6.07, 10.2, 15.31], [-1.4, 1.63, 17.81], [-6.08, 7.86, 17.48], [0.0, 4.09, 7.29], [2.04, 6.12, 7.53], [-0.0, 6.13, 9.38], [2.04, 4.08, 9.38], [-0.0, 4.08, 11.45], [2.04, 6.13, 11.44], [0.03, 6.14, 13.51], [2.05, 4.13, 13.48], [0.07, 4.03, 15.56], [2.04, 6.11, 15.55], [-0.31, 6.25, 17.51], [1.13, 2.25, 17.82], [0.0, 8.17, 7.29], [2.04, 10.21, 7.53], [-0.0, 10.21, 9.38], [2.04, 8.17, 9.38], [-0.0, 8.17, 11.45], [2.04, 10.21, 11.44], [0.01, 10.19, 13.52], [2.06, 8.17, 13.56], [0.06, 8.22, 15.59], [2.06, 10.19, 15.64], [-0.03, 10.14, 17.94], [2.07, 7.22, 18.12], [0.0, 12.25, 7.29], [2.04, 14.29, 7.53], [-0.0, 14.29, 9.38], [2.04, 12.25, 9.38], [-0.0, 12.25, 11.45], [-6.13, 6.13, 11.44], [0.0, 14.29, 13.47], [1.98, 12.22, 13.47], [-0.06, 12.13, 15.62], [2.0, 14.26, 15.42], [0.02, 14.16, 17.42], [2.11, 12.32, 17.58], [4.08, 4.09, 7.29], [6.12, 6.12, 7.53], [4.08, 6.13, 9.38], [-2.04, 12.25, 9.38], [4.08, 4.08, 11.45], [6.12, 6.13, 11.44], [4.08, 6.17, 13.53], [-2.03, 12.24, 13.48], [-4.0, 12.3, 15.51], [-1.97, 14.32, 15.39], [2.78, 4.52, 17.86], [5.55, 5.68, 17.95], [4.08, 8.17, 7.29], [6.12, 10.21, 7.53], [4.08, 10.21, 9.38], [6.12, 8.17, 9.38], [4.08, 8.17, 11.45], [-2.04, 2.04, 11.44], [4.02, 10.17, 13.49], [6.1, 8.17, 13.48], [4.11, 8.07, 15.81], [6.05, 10.25, 15.31], [4.15, 10.54, 17.49], [4.76, 8.25, 18.81], [-1.78, 13.57, 33.03], [-6.68, 7.03, 33.03], [0.67, 12.75, 31.0], [7.2, 7.84, 31.01], [-6.68, 7.03, 29.11], [-1.78, 13.56, 29.11], [7.2, 7.85, 27.24], [0.67, 12.75, 27.24], [-1.78, 13.56, 25.33], [-6.68, 7.03, 25.33], [0.65, 12.7, 23.37], [7.2, 7.8, 23.49], [-6.51, 7.13, 21.83], [-1.91, 13.47, 21.47], [7.55, 7.77, 19.41], [0.3, 12.43, 19.52], [3.12, 11.93, 33.03], [-1.78, 5.39, 33.03], [-2.6, 2.95, 31.0], [-4.23, 6.21, 31.01], [-1.78, 5.4, 29.11], [3.12, 11.93, 29.11], [-4.23, 6.21, 27.24], [-2.6, 2.95, 27.24], [3.12, 11.93, 25.33], [-1.78, 5.4, 25.33], [-2.7, 2.97, 23.37], [-4.19, 6.24, 23.63], [-1.94, 5.51, 21.5], [3.17, 12.51, 21.23], [-3.67, 6.21, 18.49], [-2.63, 2.82, 19.84], [-3.41, 8.67, 33.03], [-0.15, 10.29, 33.03], [-0.96, 7.85, 31.0], [-2.6, 11.11, 31.01], [-0.14, 10.3, 29.11], [-3.41, 8.66, 29.11], [-2.6, 11.11, 27.24], [-0.97, 7.85, 27.24], [-3.42, 8.66, 25.33], [-0.15, 10.3, 25.33], [-0.96, 7.84, 23.47], [-2.61, 11.09, 23.49], [-0.34, 10.25, 21.46], [-3.35, 8.56, 21.45], [-2.64, 11.23, 18.97], [-0.66, 7.9, 19.61], [1.49, 7.03, 33.03], [4.75, 8.66, 33.03], [3.94, 6.21, 31.0], [2.3, 9.48, 31.01], [4.75, 8.66, 29.11], [1.49, 7.03, 29.11], [2.3, 9.48, 27.24], [3.93, 6.21, 27.24], [1.48, 7.03, 25.33], [4.75, 8.66, 25.33], [3.9, 6.19, 23.49], [2.29, 9.5, 23.38], [4.83, 8.51, 21.49], [1.48, 7.03, 21.52], [2.33, 9.67, 19.43], [3.73, 6.1, 19.85], [-0.15, 2.13, 33.03], [3.12, 3.76, 33.03], [-5.86, 9.48, 31.0], [0.67, 4.58, 31.01], [3.12, 3.76, 29.11], [-0.14, 2.13, 29.11], [0.67, 4.58, 27.24], [-5.87, 9.48, 27.24], [-0.15, 2.13, 25.33], [3.12, 3.76, 25.33], [-5.81, 9.54, 23.55], [0.64, 4.57, 23.45], [3.14, 3.71, 21.53], [-0.11, 2.04, 21.68], [0.47, 4.41, 19.43], [-5.72, 9.32, 19.81]], "relaxed_positions_A": [[-4.08, 4.09, 7.29], [-2.04, 6.12, 7.53], [-4.08, 6.13, 9.38], [-2.04, 4.08, 9.38], [4.08, 12.25, 11.45], [-2.04, 6.13, 11.44], [-4.09, 6.13, 13.42], [-2.01, 4.12, 13.47], [-4.12, 4.17, 15.38], [-2.06, 6.14, 15.46], [1.94, 14.33, 19.55], [-2.01, 4.22, 17.52], [-4.08, 8.17, 7.29], [-2.04, 10.21, 7.53], [-4.08, 10.21, 9.38], [-2.04, 8.17, 9.38], [-4.09, 8.17, 11.45], [-2.04, 10.21, 11.44], [-4.05, 10.22, 13.45], [-2.0, 8.16, 13.48], [-4.12, 8.11, 15.36], [-2.08, 10.2, 15.5], [-4.37, 9.99, 17.47], [-2.17, 8.32, 17.51], [0.0, 0.0, 7.29], [2.04, 2.04, 7.53], [-0.0, 2.04, 9.38], [-6.13, 8.17, 9.38], [8.16, 8.17, 11.45], [2.04, 2.04, 11.44], [-0.01, 2.06, 13.48], [-6.17, 8.16, 13.45], [-0.04, 0.08, 15.56], [-6.08, 10.21, 15.33], [-1.4, 1.6, 17.82], [-6.11, 7.89, 17.5], [0.0, 4.09, 7.29], [2.04, 6.12, 7.53], [-0.0, 6.13, 9.38], [2.04, 4.08, 9.38], [-0.0, 4.08, 11.45], [2.04, 6.13, 11.44], [0.03, 6.14, 13.51], [2.06, 4.11, 13.49], [0.08, 4.05, 15.57], [2.05, 6.1, 15.51], [-0.27, 6.28, 17.55], [1.1, 2.28, 17.81], [0.0, 8.17, 7.29], [2.04, 10.21, 7.53], [-0.0, 10.21, 9.38], [2.04, 8.17, 9.38], [-0.0, 8.17, 11.45], [2.04, 10.21, 11.44], [0.02, 10.19, 13.51], [2.07, 8.17, 13.56], [0.07, 8.22, 15.58], [2.08, 10.2, 15.61], [-0.15, 10.22, 17.9], [2.17, 7.12, 18.04], [0.0, 12.25, 7.29], [2.04, 14.29, 7.53], [-0.0, 14.29, 9.38], [2.04, 12.25, 9.38], [-0.0, 12.25, 11.45], [-6.13, 6.13, 11.44], [0.0, 14.29, 13.47], [2.0, 12.23, 13.47], [-0.03, 12.16, 15.57], [2.0, 14.27, 15.43], [0.02, 14.17, 17.44], [2.11, 12.31, 17.59], [4.08, 4.09, 7.29], [6.12, 6.12, 7.53], [4.08, 6.13, 9.38], [-2.04, 12.25, 9.38], [4.08, 4.08, 11.45], [6.12, 6.13, 11.44], [4.08, 6.15, 13.52], [-2.02, 12.23, 13.47], [-3.99, 12.29, 15.51], [-1.98, 14.3, 15.37], [2.81, 4.45, 17.86], [5.53, 5.63, 17.91], [4.08, 8.17, 7.29], [6.12, 10.21, 7.53], [4.08, 10.21, 9.38], [6.12, 8.17, 9.38], [4.08, 8.17, 11.45], [-2.04, 2.04, 11.44], [4.03, 10.18, 13.5], [6.1, 8.18, 13.5], [4.12, 8.1, 15.75], [6.06, 10.26, 15.33], [4.17, 10.54, 17.49], [4.74, 8.19, 18.75], [-1.81, 13.56, 33.09], [-6.71, 7.02, 33.1], [0.64, 12.74, 31.07], [7.17, 7.84, 31.08], [-6.7, 7.02, 29.18], [-1.8, 13.55, 29.18], [7.17, 7.84, 27.31], [0.64, 12.74, 27.31], [-1.81, 13.56, 25.4], [-6.71, 7.02, 25.4], [0.64, 12.7, 23.4], [7.16, 7.8, 23.5], [-6.52, 7.11, 21.84], [-1.9, 13.48, 21.53], [7.49, 7.75, 19.44], [0.29, 12.42, 19.53], [3.09, 11.93, 33.09], [-1.81, 5.39, 33.1], [-2.62, 2.94, 31.07], [-4.26, 6.2, 31.08], [-1.81, 5.39, 29.18], [3.1, 11.92, 29.18], [-4.26, 6.21, 27.31], [-2.63, 2.94, 27.31], [3.09, 11.92, 25.4], [-1.81, 5.39, 25.4], [-2.69, 2.95, 23.4], [-4.22, 6.21, 23.64], [-1.95, 5.47, 21.53], [3.09, 12.38, 21.2], [-3.71, 6.21, 18.53], [-2.65, 2.78, 19.85], [-3.44, 8.66, 33.09], [-0.18, 10.28, 33.1], [-0.99, 7.84, 31.07], [-2.62, 11.1, 31.08], [-0.17, 10.29, 29.18], [-3.44, 8.65, 29.18], [-2.63, 11.11, 27.31], [-1.0, 7.84, 27.31], [-3.44, 8.66, 25.4], [-0.18, 10.29, 25.4], [-0.98, 7.83, 23.46], [-2.63, 11.09, 23.52], [-0.31, 10.26, 21.48], [-3.41, 8.56, 21.49], [-2.69, 11.19, 19.07], [-0.78, 7.9, 19.68], [1.46, 7.03, 33.09], [4.72, 8.65, 33.1], [3.91, 6.21, 31.07], [2.28, 9.47, 31.08], [4.73, 8.66, 29.18], [1.46, 7.02, 29.18], [2.27, 9.47, 27.31], [3.9, 6.21, 27.31], [1.45, 7.02, 25.4], [4.72, 8.66, 25.4], [3.88, 6.18, 23.51], [2.27, 9.51, 23.4], [4.75, 8.52, 21.48], [1.47, 7.03, 21.53], [2.25, 9.56, 19.25], [3.79, 6.04, 19.89], [-0.17, 2.13, 33.09], [3.09, 3.75, 33.1], [-5.89, 9.47, 31.07], [0.64, 4.57, 31.08], [3.09, 3.76, 29.18], [-0.17, 2.12, 29.18], [0.64, 4.57, 27.31], [-5.89, 9.47, 27.31], [-0.18, 2.12, 25.4], [3.09, 3.76, 25.4], [-5.86, 9.53, 23.58], [0.61, 4.57, 23.46], [3.1, 3.69, 21.56], [-0.14, 2.04, 21.66], [0.49, 4.45, 19.44], [-5.76, 9.34, 19.82]], "largest_force_eV_per_A": 0.021}, "notes_on_the_results": {"warnings": ["The joined cell has rearranged, moving an atom of Pd in YPd₃ by 2.9 Å and an atom of La in LaMg₃ by 1.3 Å, and another search could end elsewhere.", "The crystals have begun to react or mix, and the values include that. These atoms have lost at least half of their shortest bonds to their own crystal, and are bonded to the other: 1 Pd of YPd₃ (from Pd to Mg)."]}, "run_times": ["structure search with the learned potential PET-MAD and D3 (176 atoms): 376 s on 16 vCPUs (Intel Xeon).", "r²SCAN+rVV10 relaxation of a slab in our DFT code, 5 runs (80 to 176 atoms): 66 to 1,486 s each on 16 vCPUs (AMD EPYC, Intel Xeon).", "r²SCAN+rVV10 single point of a slab in our DFT code, 2 runs (176 atoms): 434 to 826 s each on 60 vCPUs (Intel Xeon).", "r²SCAN+rVV10 single point of a slab in our DFT code, 3 runs (80 to 96 atoms): 60 to 144 s each on 16 vCPUs (AMD EPYC)."]}